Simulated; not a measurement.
{"formula": "Ti5Fe4Sb4", "space_group": "R3m", "property": "magnetic moments under pressure", "method": {"name": "r²SCAN, from cells of slightly less and more volume with the shape and atoms relaxed, at 0 K", "program": "dft", "known_error": "In our tests of r²SCAN on three strongly magnetic metals, the net moment's fall with pressure was within 12% of the measured one in two of them, but three times too small in YFe₂, and in 29 crystals whose d ln m/d ln V was 1 or more, another meta-GGA found no magnetic order in half, and typically differed by a factor of two in the rest."}, "notes": ["The values leave out spin–orbit coupling.", "The remaining notes are on the crystal's structure and ground state.", "r²SCAN puts the magnetic metals Cr, Fe and Co too low in energy beside many of their compounds, so one that has been made can seem unstable, most of all where that element is among its competing phases.", "r²SCAN can give a metal moments that are too large, or that the real one lacks, and can choose the wrong order."], "structure": {"cell": {"a": 4.27, "c": 41.728}, "sites": [["Ti", "3a", 0, 0, 0], ["Ti", "3a", 0, 0, 0.0675], ["Ti", "3a", 0, 0, 0.2556], ["Ti", "3a", 0, 0, 0.5063], ["Ti", "3a", 0, 0, 0.7587], ["Fe", "3a", 0, 0, 0.1931], ["Fe", "3a", 0, 0, 0.4391], ["Fe", "3a", 0, 0, 0.6923], ["Fe", "3a", 0, 0, 0.9422], ["Sb", "3a", 0, 0, 0.133], ["Sb", "3a", 0, 0, 0.3725], ["Sb", "3a", 0, 0, 0.6289], ["Sb", "3a", 0, 0, 0.8804]], "relaxed_in": "r²SCAN", "starting_structure": "a calculated one from the Materials Project"}, "values": {"log_moment_slope_with_log_volume": 5.4, "hydrostatic_bulk_modulus_GPa": 105}, "ground_state": {"method": "r²SCAN", "program": "dft", "energy_above_hull_meV_per_atom": 102, "magnetic_order": "antiferromagnetic"}, "notes_on_the_results": {"notes": ["With 2% less and more volume (steps of 0.02 in ln V), and the shape and atoms relaxed, in the same magnetic order, the pressure changes by +2.25 and −1.95 GPa, which is a bulk modulus of 105 GPa. Each 1% of volume changes a by 0.33% and c by 0.35%.", "The integral of the spin density's size, which is 0.83 μB per atom, changes by −10.48% when squeezed and by +11.11% when stretched, so d ln m/d ln V is 5.40."]}, "run_times": {"this_property": ["r²SCAN relaxation in a fixed cell, 5 runs (26 atoms, 256 k-points, spin-polarised): from 1.8 min (3 steps) to 9.5 min (5 steps) on 16 vCPUs, summing to 26 min."]}}